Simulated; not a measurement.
{"formula": "BeI2", "space_group": "Ibam", "property": "point defect", "of": {"defect": "Fe on Be's site"}, "method": {"name": "r²SCAN+rVV10 supercell at one k-point, searched from several starting structures in PBEsol, corrected for its size, and set against HSE06's band edges", "program": "VASP 6.6.1, with our DFT code for the band edges and the permittivity, and pydefect 0.10.1 for the correction", "known_error": "Twenty-nine levels of Ti to Cu, nearly all in tetrahedral semiconductors, were 0.2 eV from measured ones on average, but both in gaps of over 3.5 eV were 0.8 too high; formation energies were 0.5 eV off for Schottky and Frenkel pairs, nearly all in halides, and a like calculation of neutral oxygen vacancies was 0.8 eV off."}, "notes": ["Charges from +4 to −2 were calculated, in a supercell of 48 atoms whose images lie 12.0 Å apart. There, at one mean-value k-point, away from Γ, VASP relaxed 37 defect structures with PBEsol, and then, with r²SCAN+rVV10, the best at each charge that the defect held. A relaxation stops, often at its first step in the second functional, once it is predicted to gain under 4 meV more in the first or 8 meV in the second, and that gain is counted. One that runs out of steps may have up to 50 meV left. The size correction (after Kumagai and Oba) uses a static permittivity of 4.0 to 6.1 by axis.", "Where Fe has a partly filled d or f shell, its levels are less sure, since r²SCAN misplaces such a shell.", "An electron that might trap itself beside it wasn't sought. Only the nearest neighbours are listed, so longer bonds may be left out. HSE06 often makes so wide a gap too narrow, by a few tenths of an eV or, in the widest, by over 2 eV, so levels may lie further from one edge or both than is given, and one just inside the true gap may be missed. The edges' error also passes into the formation energies of charged states, and of those with a shallow or localised carrier.", "The remaining notes are on the crystal's structure and ground state.", "A real form can lie above another if it is made at high pressure or temperature. DFT can also misrank two forms, as r²SCAN puts rutile above anatase, and hcp Co above bcc.", "The gap of a halide in r²SCAN+rVV10 is typically 25 to 35% too narrow, by our tests.", "With spin–orbit coupling a gap in r²SCAN+rVV10 is usually too narrow, so it needn't be nearer the real one than the gap without."], "caution": "Some of these results are doubtful; see the notes after them.", "structure": {"cell": {"a": 5.985, "b": 11.329, "c": 6.01}, "sites": [["Be", "4a", 0, 0, 0.25], ["I", "8j", 0.224, 0.1186, 0]], "relaxed_in": "r²SCAN+rVV10", "starting_structure": "a measured one from the Crystallography Open Database"}, "values": {"host_band_gap_eV": 4.78, "stable_charges": [1, 0, -1], "transition_levels": [{"charges": "+1/0", "above_valence_band_eV": 0.88, "below_conduction_band_eV": 3.9}, {"charges": "0/-1", "above_valence_band_eV": 3.31, "below_conduction_band_eV": 1.47}], "formation_energy_with_fermi_level_at_valence_band_top_eV": {"+1": 1.04, "0": 1.92, "-1": 5.23, "-2": 10.55}, "formation_energy_with_fermi_level_in_mid_gap_eV": 1.92, "growth_for_these_energies": {"chemical_potentials_from_elements_at_0_K_eV": {"Fe": -0.69, "Be": 0.0}, "in_equilibrium_with": ["elemental Be", "solid FeBe₂ from the Materials Project"]}, "unpaired_electrons": {"+1": 5, "0": 4, "-1": 3}, "capture_of_a_carrier": {"charge_before": -1, "captures": "hole", "zero_phonon_line_eV": 3.31, "relaxation_energy_eV": 0.54, "mean_phonon_energy_meV": 33, "huang_rhys_factor": 16.6, "classical_barrier_to_nonradiative_capture_eV": 3.53, "emission_peak_if_radiative_eV": 2.77, "emission_width_at_300_K_eV": 0.42}}, "ground_state": {"method": "r²SCAN+rVV10", "program": "our DFT code", "energy_above_hull_meV_per_atom": 13, "magnetic_order": "none"}, "notes_on_the_results": {"notes": ["Aligned by the mean electrostatic potential, HSE06's valence-band top lies 0.38 eV below r²SCAN+rVV10's, and its conduction-band bottom 0.19 eV above r²SCAN+rVV10's, whose gap is 4.21 eV with the supercell's settings. These values leave out spin–orbit coupling, which narrows the ground state's gap by 0.34 eV. Unless it is said below, a deep level stays put while those edges move, so its depth changes by that edge's shift.", "At a charge of 0, with four unpaired electrons and 93% of the atoms' spin on one Fe, it has 4 I at 2.63 Å and 2 Be at 3.01 Å, where Be had 4 I at 2.42 Å and 2 Be at 3.01 Å. At a charge of −1, with three unpaired electrons and 97% of the atoms' spin on one Fe, it has 1 Be at 2.33 Å and 4 I at 2.57 to 2.81 Å, where Be had 4 I at 2.42 Å, and lies 0.4 Å off the site. At a charge of +1, with five unpaired electrons and 82% of the atoms' spin on one Fe, it has 4 I at 2.55 Å and 2 Be at 3.08 Å, where Be had 4 I at 2.42 Å and 2 Be at 3.01 Å.", "By these energies the crystal can't form from I₂ at 1000 K and 1 bar (−1.06 eV for I), so the growth that needs the least of that gas is taken, whether or not it is the best.", "At a charge of −1 the defect can capture a hole from the valence-band top, which frees 3.31 eV. The atoms then move, by 5.4 amu^½ Å in mass-weighted distance, and give 0.54 eV to phonons, so the emission peaks at 2.77 eV. Of that relaxation, 0.10 eV is the correction for the cell's size, mostly for the ions' polarisation beyond it. The motion and its forces are only those within the cell. By the forces that set off that motion, the phonons' mean energy is 33 meV, and so the Huang–Rhys factor is 17. That makes the band 0.31 eV wide at half its height in the cold, and 0.42 eV at 300 K. The two states' parabolas cross 3.5 eV up, which is the classical barrier to capture without light. Any error in HSE06's gap passes into these energies. Stiff modes rule the phonons' mean energy, so the Huang–Rhys factor is a lower bound. This isn't the light of a transition within Fe's own d or f shells, which wasn't calculated. The hole is taken from its band's edge, though by this method it first traps itself in this crystal, by 0.20 eV, which would lower the zero-phonon line by as much. In our tests in GaN, this method's emission peaks were 0.15 to 0.9 eV too low.", "The remaining notes are on the crystal's structure and ground state.", "The crystal lies 13 meV per atom above another structure of this formula, a measured one (COD 1526855) in space group I4_1/acd."]}, "run_times": {"this_property": ["Our DFT code, r²SCAN single point, 2 runs (6 atoms): 6 s (48 k-points) and 10 s (200 k-points) on 4 vCPUs (AMD EPYC).", "Our DFT code, r²SCAN single point with band energies, 3 runs (6 atoms, 48 k-points): from 6 s (bands at 11 k-points) to 11 s (bands at 77 k-points) on 4 vCPUs (AMD EPYC), summing to 24 s.", "Our DFT code, HSE06 single point with band energies (6 atoms, 32 k-points, bands at 4 k-points): 47 s on 16 vCPUs (Intel Xeon).", "Our DFT code, r²SCAN single point with band energies (6 atoms, 5×5×5 k-mesh, bands at 4 k-points): 6 s on 4 vCPUs (Intel Xeon).", "Our DFT code, r²SCAN DFPT Γ-point phonons, permittivity and Born charges with their ground state (6 atoms, 48 k-points, further k-points of its own for the field's response): 17 s on 16 vCPUs (Intel Xeon).", "pydefect, finite-size charge corrections, 38 runs: 1 to 4 s each on 4 vCPUs, summing to 93 s.", "Its runs, timed or not, include those on the perfect crystal, and any on an element, but not those behind its hull of competing phases."]}}